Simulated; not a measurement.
{"formula": "HgAsP", "space_group": "Cm", "property": "optical response and colour of a metal", "method": {"name": "r²SCAN+rVV10", "program": "dft", "known_error": "In our tests on 21 metals, its reflectance near 633 nm missed the measured one by 4 percentage points in the median, but by 19 to 28 in copper, TiN and AuAl₂, and in an earlier test by 38 in VN."}, "notes": ["The spectrum is that of independent particles, without local fields or spin–orbit coupling. The free electrons' damping isn't calculated, but taken as 0.1 eV. The transitions between bands are smeared by 0.1 eV, and their lifetimes, which would smooth peaks and dips, are left out.", "A reflectance is a flat surface's at normal incidence, and the colour is that of its mirror reflection in daylight. They and ε are means over polarisations. The film is free-standing and has that mean ε, and the sunlight is AM1.5G. The sphere is far smaller than the wavelength, and a value for a range is a mean over photon energy.", "Local fields would change ε most for light polarised perpendicular to its layers.", "The lowest plasmon is taken as the first energy at which ε₁ rises through zero with an ε₂ under 2, or under 5 if that zero is sharp. The strongest peak of energy loss can lie far higher. Over 8 eV ε₁ often grazes zero, so the plasmon can be many eV wide, and another zero could have counted. Its energy hasn't been tested against measurement."], "values": {"unscreened_plasma_energy_of_free_electrons_eV": 2.6, "least_unscreened_plasma_energy_over_polarisations_eV": 1.95, "polarisation_of_plasmon_and_onset": "in the direction in which the crystal conducts best", "lowest_plasmon_eV": 15.29, "interband_onset_eV": 0.69, "reflectance_percent": {"450 nm": 44, "550 nm": 42, "633 nm": 41, "650 nm": 41}, "permittivity_at_633_nm": {"ε1": 13, "ε2": 10}, "interband_ε2": {"0.5 eV": 0.01, "0.75 eV": 1.8, "1 eV": 9.3, "1.25 eV": 10, "1.5 eV": 9.9, "2 eV": 10, "3 eV": 11, "5 eV": 12}, "colour_CIELAB": {"L*": 71, "a*": 0, "b*": -2, "C*": 2}, "sunlight_absorbed_by_an_opaque_piece_percent": 60, "daylight_through_a_10_nm_film_percent": 33, "width_of_hyperbolic_range_eV": 0.09, "absorption_of_a_small_sphere_in_water_um2_per_um3": {"400 to 700 nm": 7.0, "700 to 1350 nm": 2.3}, "mean_interband_ε2_from_800_to_2500_nm": 6.7}, "structure": {"cell": {"a": 8.132, "b": 3.441, "c": 5.045, "beta": 104.61}, "sites": [["Hg", "2a", 0, 0, 0], ["As", "2a", 0.284, 0, 0.3745], ["P", "2a", 0.7225, 0, 0.6475]], "relaxed_in": "r²SCAN+rVV10", "starting_structure": "a calculated one from the Alexandria database"}, "ground_state": {"method": "r²SCAN+rVV10", "program": "dft", "energy_above_hull_meV_per_atom": 41, "magnetic_order": "none"}, "notes_on_the_results": {"notes": ["The free electrons' plasma energy is 2.60 eV (3.5 at 29° from c, 2.0 at 15° from a and 1.9 along b). The plasmon is given for light polarised in the direction in which the crystal conducts best. That polarisation's ε₁ first rises through zero at 0.62 eV, but with an ε₂ of 5.4 that is too damped to count as a plasmon. The lowest zero that is sharp, or has little loss, is the plasmon at 15.29 eV.", "Up to 8 eV, the mean ε₂ of the transitions between bands has a local peak of 22 at 3.7 eV. For light polarised in the direction in which the crystal conducts best, the ε₂ of the transitions between bands first reaches 1 at 0.69 eV. A clear window, in which it stays under 1 just above the plasmon, is looked for only where the plasmon lies under 5 eV.", "At 633 nm, by axis, ε is 9.0 + 20i at 41° from c, 13 + 8.9i at 26° from a and 16 + 2.1i along b. Depending on the polarisation, the reflectance runs from 36 to 50%, a contrast of 14 points.", "Between 0.5 and 5 eV, a small sphere of it in water absorbs with its most prominent peak at 0.63 eV, where its cross-section for each volume is 6.5 μm² per μm³ and ε is −3.0 + 3.9i for the polarisation that absorbs most. By 5 eV that cross-section has risen further, to 47. The sphere's plasmon needs ε₁ near −3.5 and a small ε₂.", "From 0.52 eV to 0.61 eV the crystal is hyperbolic: ε₁ is negative for one polarisation and positive for another, and in both larger in size than ε₂. The loss matters least at 0.55 eV, where ε is −13 + 6.6i nearly perpendicular to the ab plane and 6.3 + 3.1i at 7° from a. Its lower end is set by the positive ε₁, and just beyond it ε is 3.4 + 3.4i along a. Its upper end is set by the negative ε₁, and just beyond it ε is −4.1 + 4.1i at 3° from c."]}, "run_times": {"this_property": ["r²SCAN+rVV10 single point with independent-particle optics (3 atoms, 972 k-points, 41 bands, k·p interpolation between the k-points): 60 s on 4 vCPUs (AMD EPYC)."]}}